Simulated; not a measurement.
{"formula": "YAgW2O8", "space_group": "C2/m", "property": "band gap under pressure", "method": {"name": "r²SCAN, from cells of slightly less and more volume with the shape and atoms relaxed, at 0 K", "program": "dft", "known_error": "In our tests of r²SCAN on nine mostly stiff crystals without moments, the gap's dE/d ln V was on average 1.0 eV from the measured one and its dE/dP 7 meV per GPa, though a soft crystal's error per GPa can be many times that."}, "notes": ["The slopes leave out spin–orbit coupling, which can change them.", "The remaining notes are on the crystal's structure and ground state.", "r²SCAN puts Cu's and Ag's filled d levels too high, so such a compound's gap is typically 0.8 to 1.5 eV too narrow, and can close."], "caution": "Some of these results are doubtful; see the notes after them.", "values": {"gap_slope_with_pressure_meV_per_GPa": null, "gap_slope_with_log_volume_eV": null, "least_direct_gap_slope_with_log_volume_eV": -0.12, "hydrostatic_bulk_modulus_GPa": 114}, "structure": {"cell": {"a": 9.884, "b": 10.733, "c": 7.217, "beta": 127.24}, "sites": [["Ag", "4i", 0.1841, 0, 0.5166], ["Y", "4g", 0, 0.1941, 0], ["W", "4h", 0, 0.3334, 0.5], ["W", "4i", 0.2933, 0, 0.0301], ["O", "4i", 0.0596, 0, 0.8672], ["O", "4i", 0.4782, 0, 0.662], ["O", "8j", 0.0485, 0.2337, 0.3524], ["O", "8j", 0.1713, 0.3705, 0.0891], ["O", "8j", 0.2254, 0.3754, 0.7538]], "relaxed_in": "r²SCAN", "starting_structure": "a calculated one from the Materials Cloud three-dimensional crystals database, as copied in the data set Massive Atomic Diversity"}, "ground_state": {"method": "r²SCAN", "program": "dft", "energy_above_hull_meV_per_atom": 0, "band_gap_eV": 3.33, "band_gap_with_spin_orbit_eV": 3.23, "magnetic_order": "none"}, "notes_on_the_results": {"notes": ["With 2% less and more volume (steps of 0.02 in ln V), and the shape and atoms relaxed, the pressure changes by +2.40 and −2.15 GPa, which is a bulk modulus of 114 GPa. Each 1% of volume changes a by 0.40%, b by 0.36% and c by 0.37%, and the angles too.", "The r²SCAN gap changes by −10 meV when squeezed and by +2 meV when stretched. Those make no single slope. The squeezed side alone gives a dE/d ln V of 0.52 eV and the stretched side 0.09, and neither counts as a result.", "The least direct gap changes by −1 meV when squeezed and by −6 meV when stretched, so its dE/d ln V is −0.12 eV and its dE/dP is 1.0 meV per GPa. The two sides differ, so that slope is rough.", "A slope of under 1 eV in the volume is within the method's error, so even its sign is unsure.", "The remaining notes are on the crystal's structure and ground state.", "Learned potentials relaxed some other structures of this formula and put them higher, and DFT didn't calculate them, so one may still be lower."]}, "run_times": {"this_property": ["r²SCAN relaxation in a fixed cell, 7 runs (24 atoms, 5×5×5 k-mesh): from 14 s (1 step) to 40 s (6 steps) on 16 vCPUs (AMD EPYC), summing to 3.2 min.", "r²SCAN single point with band energies, 3 runs (24 atoms, bands at 49 k-points): from 9 s (32 k-points) to 12 s (36 k-points) on 16 vCPUs (AMD EPYC), summing to 32 s.", "Together these used 61 vCPU-minutes."]}}